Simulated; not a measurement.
{"reaction": "[Cu(H₂O)₄]⁺ + NO₂⁻ ⇌ [Cu(NO₂)(H₂O)₃] + H₂O", "what": "Binding of NO₂⁻, to give Cu(I) with 1 × nitrite, at a net charge of 0", "ligand": {"name": "nitrite", "as_a_neutral_molecule": "HNO₂", "SMILES_without_its_movable_protons,_and_with_its_donors_numbered": "[O-:1][N:3]=[O:2]"}, "about": "An equilibrium in water at 25 °C and infinite dilution, of the sort that decides what wet etches, cleans and polishes dissolve and keep in solution. A complex here has one central atom, and is given in its lowest form found, with whatever number of bound waters that has. Ions and ligands are crossed to fill series, so many of these species would really precipitate, polymerise or react further, or form too slowly to be seen, and none of that is considered.", "series": ["Binding of NO₂⁻, to give M(I) with 1 × nitrite, at a net charge of 0", "Binding of L, with a charge of −1, to give Cu(I) with 1 × L, at a net charge of 0", "Binding of NO₂⁻, to give Cu(I) with n × nitrite, at a net charge of +1 − n"], "method": {"solvent": "There are two models of the water, both inside a continuum. The fuller one gives each solute 12 explicit outer waters, beyond any that are bound to its centre. The other has no outer waters. The continuum has no hydrogen bonds, and hydrates small or highly charged ions too weakly, so without outer waters a reaction that neutralises charge is often too favourable by many powers of ten.", "structures": "The learned potential OrbMol-v2, with a cheap continuum and corrections from DFT, searched the number of bound waters, the donors, the protons' places, the shape and the conformation. The lowest forms were then relaxed in B3LYP-D4 by PySCF, in C-PCM water with SMD's radii, with def2-SVP on H to F, def2-TZVP on heavier atoms (less the main groups' f functions), and diffuse functions on N, chalcogens and halogens. They were ranked by their free energy in ωB97M-V, the main method, less 8 kJ/mol for each bound water, which is our estimate of its gain from outer waters. The lowest was given outer waters, as were any close second and any likely form with one or two more bound waters, which may last only among outer ones. The lowest of those was then taken, by that method and the potential's vibrations, or by DFT's own where those were in doubt. It's used in every method. The model with no outer waters uses the form from which that cluster was begun, which needn't be its own lowest. Except under its clusters, a species is described below as it is with no outer waters.", "outer_waters": "The learned potential searched about 250 arrangements of the outer waters on that form, and B3LYP-D4 relaxed the whole of the likeliest cluster in which the solute keeps its protons and ligands. Its vibrations are from one-sided differences of DFT's forces, less the potential's estimate of their anharmonic error. A solute X has the chemical potential of X(H₂O)₁₂, less that of (H₂O)₁₂ at a twelfth of the liquid's concentration. One minimum so stands for the liquid's many arrangements. Bound waters may come off as it relaxes, which leaves more than 12 outer ones, and those further ones are subtracted at water's own chemical potential. The solute's conformation isn't searched again among the waters, so it may keep an inner hydrogen bond that they would really open. A free ligand, or an ion with only water's ligands, usually has the mean of two or three independent searches. Any CCSD(T) value with outer waters is ωB97M-V's, plus what CCSD(T) changes in the reaction without them, in which each proton is for this counted as H₃O⁺ less H₂O. There is none if a species has another form among the waters.", "free_energies": "All methods share the terms for nuclear motion: a rigid rotor with B3LYP-D4's unscaled harmonic vibrations, from differences of its forces, with Grimme's free-rotor entropy for modes under about 100 cm⁻¹. Small imaginary wavenumbers, which waters' nearly free turns often give, count as real. The terms include the spin's multiplicity and the symmetry number, which for a complex and its clusters is that of its donors on the nearest ideal polyhedron, halved if it's chiral and its ligand isn't. A linear complex has the whole molecule's, if that is larger. Other forms, conformers and orbital degeneracy aren't counted. Solutes are at 1 mol/L, and water is the pure liquid.", "energies": "Final energies are single points by PySCF, in the def2-TZVPD basis with density fitting, in SMD's continuum of water at 25 °C, with SMD18's radii for Br and I and at least 2 Å for each metal. Elements past Kr have def2's scalar-relativistic core potentials, and there is no other relativity, no spin–orbit coupling and no counterpoise correction. The second continuum is C-PCM, with 1.2 times the van der Waals radii (1.32 Å for H, and at least 2.4 Å for metals) and no surface tensions. The values in a vacuum are on the same structures. There most ions with two or more negative charges don't bind their last electrons, which only the basis holds in. CCSD(T) is a composite estimate of its basis limit in a vacuum, with ωB97M-V's solvation energy added: Hartree–Fock in quadruple zeta, MP2's correlation extrapolated from triple and quadruple zeta (both by PySCF), and Psi4's DLPNO-CCSD(T) less its local MP2 in triple zeta, with its normal cut-offs, but for a tight one on pairs and looser ones on triples. The bases are jun-cc-pV(n+d)Z for H, B to F and Al to Cl, cc-pwCVnZ for the d block, and aug-cc-pwCVnZ less its highest diffuse shell for the heavier p block, with core potentials from Cu on. The d block's outer cores and the heavier p block's d shells are correlated, and other cores are frozen. On 14 small reactions of ours, the local approximation was 0.014 eV (0.6% of their mean size) from canonical CCSD(T) on average, and at most 0.04 eV (3%), and bound every complex a little too weakly.", "water": "With outer waters, a water molecule's chemical potential is the step from (H₂O)₁₂ to (H₂O)₁₃, by the means of about 16 searches of each. Without them, it's that of one molecule in the continuum, at 55.34 mol/L.", "properties": "Charges, spins and Wiberg's bond orders are of ωB97M-V's orbitals in SMD, in intrinsic atomic orbitals that are built on the free atoms' Hartree–Fock orbitals. The frontier levels are that calculation's too, where the lowest empty one is often a diffuse state, and the dipole is about the centre of mass.", "tests": "Of 464 species that were searched again with twice the starts, 13 came out over 14 kJ/mol lower with outer waters, which is 2.5 powers of ten in a constant, and 13 as much higher. The largest fall was 25 kJ/mol. Of 925 searches of outer waters on ions that had several, 1 ended over 25 kJ/mol above their middle one, or the lower of two. Such a stray is left out, but wouldn't be noticed in a complex with a ligand, which nearly always has only one. In 189 reactions with no outer waters, ωB97M-V/def2-QZVPPD was 2.9 kJ/mol from the main method on average (4.2% of their free energies' mean size). In 189 reactions with no outer waters, ωB97M-V by Psi4 was 0.9 kJ/mol from the main method on average (1.3% of their free energies' mean size).", "runs": "The runs below include those on rival forms, whose warnings needn't apply to the forms that are used."}, "results": [{"model": "with 12 outer waters", "equation": "[Cu(H₂O)₄]⁺ + NO₂⁻ ⇌ [Cu(NO₂)(H₂O)₃] + H₂O", "known_error": "Against 553 binding constants that were measured, or follow from measured constants, ωB97M-V's values with 12 outer waters were 2.5 powers of ten off on average (50% of their mean size), with a mean error of +1.8. The other methods' average misses were: PBE0-D3(BJ) 3.3, r²SCAN-D4 2.9, CCSD(T) 2.5 (on 131). Between like-charged cases that differ only in the ion or the ligand, the 2741 changes were off by 67% of their measured mean size, and 92% of the 1754 of a power of ten or more had the right sign. Within one oxidation state, the 2708 changes were off by 67% of their measured mean size, and 92% of the 1736 of a power of ten or more had the right sign. The check of ωB97M-V, whose marks were 2 powers of ten, 50% and 85%, was missed. For the 172 with a ligand that we class, like this one, as binding by two donors, the mean error was +2.3, with a standard deviation of 1.8. For the 47 with this case's charges, the mean error was +0.0, with a standard deviation of 2.1. For the 5 with this ion, the mean error was −1.1, with a standard deviation of 1.3. For the 2 with this ligand, the mean error was +1.4.", "scatter": "Independent searches of one solute's outer waters scatter by about 6 kJ/mol, which here is a standard deviation of about 1.4 in the value.", "log₁₀ K of binding": {"ωB97M-V": 2.6, "PBE0-D3(BJ)": 4.4, "r²SCAN-D4": 8.0, "CCSD(T)": 4.8}, "agreement": "The 4 methods agree in sign, and span 5.4, or 208% of ωB97M-V's value. They share the structures and the model of the water, whose errors aren't in that spread."}, {"model": "with no outer waters", "equation": "[Cu(H₂O)₄]⁺ + NO₂⁻ ⇌ [Cu(NO₂)(H₂O)₃] + H₂O", "known_error": "Against 553 binding constants that were measured, or follow from measured constants, ωB97M-V's values with no outer waters were 9.3 powers of ten off on average (185% of their mean size), with a mean error of +9.3. The other methods' average misses were: PBE0-D3(BJ) 10.0, r²SCAN-D4 10.1, LC-ωPBE-D3(BJ) 10.4, CCSD(T) 9.1 (on 188). Between like-charged cases that differ only in the ion or the ligand, the 2741 changes were off by 121% of their measured mean size, and 93% of the 1754 of a power of ten or more had the right sign. Within one oxidation state, the 2708 changes were off by 120% of their measured mean size, and 93% of the 1736 of a power of ten or more had the right sign. The check of ωB97M-V, whose marks were 2 powers of ten, 50% and 85%, was missed. For the 172 with a ligand that we class, like this one, as binding by two donors, the mean error was +9.8, with a standard deviation of 4.6. For the 47 with this case's charges, the mean error was +7.4, with a standard deviation of 4.2. For the 5 with this ion, the mean error was +1.9, with a standard deviation of 2.8. For the 2 with this ligand, the mean error was +3.7.", "log₁₀ K of binding": {"ωB97M-V": 4.0, "PBE0-D3(BJ)": 5.8, "r²SCAN-D4": 10.1, "LC-ωPBE-D3(BJ)": 5.1, "CCSD(T)": 6.2}, "agreement": "The 5 methods agree in sign, and span 6.1, or 152% of ωB97M-V's value. They share the structures and the model of the water, whose errors aren't in that spread.", "in_another_continuum": {"ωB97M-V in C-PCM": 4.8}}], "free_energy's_parts_kJ_per_mol": {"ωB97M-V energy in a vacuum": -433.7, "ωB97M-V SMD solvation": 386.0, "B3LYP-D4 nuclear motion, with spin and symmetry": 24.9, "total with no outer waters": -22.8, "ωB97M-V change to the model with outer waters": 7.7, "total with 12 outer waters": -15.1}, "species": [{"species": "[Cu(H₂O)₄]⁺", "spin": "singlet", "coordination_number": 4, "shape": "tetrahedral", "bonds_to_the_centre": [{"donor": "H₂O", "B3LYP-D4_lengths_Å": [2.13, 2.135, 2.158, 2.171], "ωB97M-V_bond_orders": [0.12, 0.11, 0.1, 0.1]}], "ωB97M-V_charges_e": {"Cu": 0.76, "H₂O, on average": 0.06}, "most_positive_proton": {"on": "O", "ωB97M-V_charge_e": 0.43, "B3LYP-D4_bond_length_Å": 0.97}, "ωB97M-V_levels_eV": {"highest filled": -8.526, "lowest empty": 0.333}, "ωB97M-V_dipole_D": 4.19, "ωB97M-V_SMD_solvation_energy_kJ_per_mol": -285.2, "CCSD_T1_diagnostic": 0.0129, "B3LYP-D4_zero_point_energy_kJ_per_mol": 247.7, "B3LYP-D4_symmetric_stretch_of_the_bonds_to_the_centre_cm⁻¹": 277, "symmetry_number": 12, "searched": {"relaxations by the learned potential": 264, "constitutions ranked by DFT": 9, "forms that DFT began to relax": 6}, "other_forms": [{"form": "[Cu(H₂O)₃]⁺", "spin": "singlet", "shape": "T-shaped", "donors": {"H₂O": 3}, "free_energy_above_it_with_no_outer_waters_kJ_per_mol": {"ωB97M-V": -3.2, "PBE0-D3(BJ)": -3.8, "r²SCAN-D4": -4.4, "LC-ωPBE-D3(BJ)": -6.5}}, {"form": "[Cu(H₂O)₂]⁺", "spin": "singlet", "shape": "linear", "donors": {"H₂O": 2}, "free_energy_above_it_with_no_outer_waters_kJ_per_mol": {"ωB97M-V": -0.9, "PBE0-D3(BJ)": -2.3, "r²SCAN-D4": 0.8, "LC-ωPBE-D3(BJ)": -6.2}}], "forms_compared_with_outer_waters": {"about": "Each is from its own search, and as DFT left it. Their free energies are by ωB97M-V and the learned potential's vibrations, and are unsure by about 10 kJ/mol. ", "forms": [{"form": "[Cu(H₂O)₄]⁺", "spin": "singlet", "shape": "tetrahedral", "donors": {"H₂O": 4}, "free_energy_kJ_per_mol": 0}, {"form": "[Cu(H₂O)₃]⁺", "spin": "singlet", "shape": "trigonal planar", "donors": {"H₂O": 3}, "free_energy_kJ_per_mol": 6}]}, "its_clusters_with_outer_waters": [{"hydrogen_bonds_given_to_the_outer_waters": 8, "hydrogen_bonds_taken_from_them": 4, "ωB97M-V_charge_on_them_e": 0.31, "B3LYP-D4_bonds_to_the_centre_Å": {"H₂O": [2.062, 2.175, 2.176, 2.201]}, "ωB97M-V_chemical_potential_less_that_with_no_outer_waters_kJ_per_mol": -1.8}, {"hydrogen_bonds_given_to_the_outer_waters": 8, "hydrogen_bonds_taken_from_them": 4, "ωB97M-V_charge_on_them_e": 0.32, "B3LYP-D4_bonds_to_the_centre_Å": {"H₂O": [2.064, 2.183, 2.183, 2.208]}, "ωB97M-V_chemical_potential_less_that_with_no_outer_waters_kJ_per_mol": -3.8}]}, {"species": "NO₂⁻", "spin": "singlet", "ωB97M-V_most_negative_donor's_charge_e": -0.6, "ωB97M-V_levels_eV": {"highest filled": -8.761, "lowest empty": 1.874}, "ωB97M-V_dipole_D": 0.68, "ωB97M-V_SMD_solvation_energy_kJ_per_mol": -277.5, "CCSD_T1_diagnostic": 0.0235, "B3LYP-D4_zero_point_energy_kJ_per_mol": 20.8, "symmetry_number": 2, "searched": {"relaxations by the learned potential": 132, "constitutions ranked by DFT": 1, "forms that DFT began to relax": 2}, "its_clusters_with_outer_waters": [{"hydrogen_bonds_given_to_the_outer_waters": 0, "hydrogen_bonds_taken_from_them": 5, "ωB97M-V_charge_on_them_e": -0.32, "ωB97M-V_chemical_potential_less_that_with_no_outer_waters_kJ_per_mol": 7.4}, {"hydrogen_bonds_given_to_the_outer_waters": 0, "hydrogen_bonds_taken_from_them": 5, "ωB97M-V_charge_on_them_e": -0.29, "ωB97M-V_chemical_potential_less_that_with_no_outer_waters_kJ_per_mol": 0.9}, {"hydrogen_bonds_given_to_the_outer_waters": 0, "hydrogen_bonds_taken_from_them": 5, "ωB97M-V_charge_on_them_e": -0.32, "ωB97M-V_chemical_potential_less_that_with_no_outer_waters_kJ_per_mol": 3.1}]}, {"species": "[Cu(NO₂)(H₂O)₃]", "spin": "singlet", "coordination_number": 4, "shape": "irregular, and nearest to tetrahedral", "bonds_to_the_centre": [{"donor": "N of NO₂", "B3LYP-D4_lengths_Å": [1.944], "ωB97M-V_bond_orders": [0.31]}, {"donor": "H₂O", "B3LYP-D4_lengths_Å": [2.098, 2.106, 2.495], "ωB97M-V_bond_orders": [0.11, 0.1, 0.04]}], "ωB97M-V_charges_e": {"Cu": 0.73, "NO₂": -0.83, "H₂O, on average": 0.03}, "most_positive_proton": {"on": "O", "ωB97M-V_charge_e": 0.433, "B3LYP-D4_bond_length_Å": 0.971}, "ωB97M-V_levels_eV": {"highest filled": -8.665, "lowest empty": 0.618}, "ωB97M-V_dipole_D": 13.25, "ωB97M-V_SMD_solvation_energy_kJ_per_mol": -145.9, "CCSD_T1_diagnostic": 0.0182, "B3LYP-D4_zero_point_energy_kJ_per_mol": 215.9, "symmetry_number": 3, "searched": {"relaxations by the learned potential": 176, "constitutions ranked by DFT": 23, "forms that DFT began to relax": 9}, "other_forms": [{"form": "[Cu(NO₂)(H₂O)₂]", "spin": "singlet", "shape": "T-shaped", "donors": {"N of NO₂": 1, "H₂O": 2}, "free_energy_above_it_with_no_outer_waters_kJ_per_mol": {"ωB97M-V": -2.9, "PBE0-D3(BJ)": -3.2, "r²SCAN-D4": 5.7, "LC-ωPBE-D3(BJ)": -4.3}}, {"form": "[Cu(NO₂)(H₂O)]", "spin": "singlet", "shape": "linear", "donors": {"N of NO₂": 1, "H₂O": 1}, "free_energy_above_it_with_no_outer_waters_kJ_per_mol": {"ωB97M-V": -6.1, "PBE0-D3(BJ)": -7.9, "r²SCAN-D4": 6.2, "LC-ωPBE-D3(BJ)": -10.9}}], "B3LYP-D4_harmonic_wavenumbers_cm⁻¹": "32 41 54 60 69 82 88 90 153 231 250 259 285 338 350 383 394 403 504 537 692 838 1314 1394 1580 1583 1584 3519 3757 3758 3816 3829 3830", "B3LYP-D4_atoms_Å": "Cu 0.000 0.000 0.000; O -0.125 -0.791 -2.664; N -0.563 -1.071 -1.522; O -1.339 -2.036 -1.423; O 1.459 -0.342 1.479; O 1.408 1.284 -1.611; O -0.858 1.603 1.046; H 1.182 -0.096 2.377; H 1.745 -1.267 1.551; H 0.995 2.148 -1.763; H 0.967 0.680 -2.248; H -0.776 1.535 2.012; H -1.808 1.726 0.885", "forms_compared_with_outer_waters": {"about": "Each is from its own search, and as DFT left it. Their free energies are by ωB97M-V and the learned potential's vibrations, and are unsure by about 10 kJ/mol. ", "forms": [{"form": "[Cu(NO₂)(H₂O)₃]", "spin": "singlet", "shape": "tetrahedral", "donors": {"N of NO₂": 1, "H₂O": 3}, "free_energy_kJ_per_mol": 0}, {"form": "[Cu(NO₂)(H₂O)]", "spin": "singlet", "shape": "linear", "donors": {"N of NO₂": 1, "H₂O": 1}, "free_energy_kJ_per_mol": 16}]}, "its_clusters_with_outer_waters": [{"hydrogen_bonds_given_to_the_outer_waters": 5, "hydrogen_bonds_taken_from_them": 5, "ωB97M-V_charge_on_them_e": 0.04, "B3LYP-D4_bonds_to_the_centre_Å": {"N of NO₂": [1.941], "H₂O": [2.074, 2.139, 2.472]}, "ωB97M-V_chemical_potential_less_that_with_no_outer_waters_kJ_per_mol": -0.3}], "the_first_cluster's_B3LYP-D4_atoms_Å": "Cu 0.000 0.000 0.000; O -0.898 -0.853 -2.495; N -0.955 -1.105 -1.278; O -1.659 -2.086 -0.929; O 1.729 -0.241 1.119; O 0.570 1.501 -1.879; O -0.733 1.580 1.241; H 1.821 0.584 1.670; H 1.611 -1.013 1.720; H -0.093 2.197 -1.655; H 0.102 0.845 -2.431; H 0.077 1.920 1.694; H -1.260 1.117 1.939; O 1.895 1.727 4.975; H 2.758 1.456 5.323; H 1.384 0.885 4.867; O 2.130 -3.395 -0.259; H 2.668 -4.196 -0.341; H 2.735 -2.652 -0.487; O -1.539 -2.398 1.848; H -1.610 -2.316 0.869; H -0.584 -2.562 2.016; O 3.549 3.300 0.631; H 3.502 2.700 -0.160; H 4.476 3.274 0.912; O 3.619 -1.019 -0.628; H 3.017 -0.687 0.086; H 4.486 -1.120 -0.207; O -3.043 -3.560 -2.907; H -2.549 -3.030 -2.242; H -3.494 -4.242 -2.387; O 0.400 -0.533 4.546; H 0.837 -1.145 3.932; H -0.444 -0.301 4.092; O -1.343 3.211 -0.884; H -1.241 2.739 -0.026; H -1.079 4.126 -0.706; O 3.295 1.674 -1.558; H 2.323 1.642 -1.718; H 3.524 0.751 -1.319; O -1.897 -0.033 3.066; H -2.775 0.039 3.470; H -1.870 -0.916 2.601; O 1.717 2.147 2.284; H 1.919 2.133 3.249; H 2.430 2.635 1.803; O 1.223 -2.684 2.205; H 1.649 -3.187 2.915; H 1.578 -3.058 1.355"}], "run_times": ["a search by a learned potential (OrbMol-v2, with a cheap continuum), with single points by B3LYP-D4 in C-PCM water in PySCF, 3 runs (3 to 16 atoms): 18 to 95 s each on 8 vCPUs (AMD EPYC).", "relaxation of the likeliest forms by B3LYP-D4 in C-PCM water, in PySCF, 3 runs (3 to 13 atoms): 17 to 305 s each on 4 vCPUs (AMD EPYC, Intel Xeon).", "a search by a learned potential (OrbMol-v2, with a cheap continuum), with single points and forces by B3LYP-D4 in C-PCM water in PySCF, 2 runs (13 atoms): 83 to 194 s each on 8 vCPUs (AMD EPYC, Intel Xeon).", "vibrations by B3LYP-D4 in C-PCM water, in PySCF, 7 runs (3 to 13 atoms): 5 to 208 s each on 4 vCPUs (AMD EPYC, Intel Xeon).", "def2-TZVPD single points in PySCF, in four functionals in SMD water, and in ωB97M-V also in C-PCM and a vacuum, 9 runs (3 to 13 atoms): 11 to 313 s each on 4 vCPUs (AMD EPYC, Intel Xeon).", "a search of outer waters by a learned potential (OrbMol-v2, with a cheap continuum), 9 runs (39 to 49 atoms): 355 to 920 s each on 32 vCPUs (AMD EPYC, Intel Xeon).", "relaxation with outer waters by B3LYP-D4 in C-PCM water, in PySCF, 9 runs (39 to 49 atoms): 247 to 1,125 s each on 16 vCPUs (AMD EPYC, Intel Xeon).", "def2-TZVPD single points in PySCF, in three functionals in SMD water, 6 runs (43 to 49 atoms): 637 to 1,289 s each on 16 vCPUs (AMD EPYC).", "vibrations with outer waters by B3LYP-D4 in C-PCM water, in PySCF, 9 runs (39 to 49 atoms): 815 to 1,730 s each on 32 vCPUs (AMD EPYC).", "def2-TZVPD single points in PySCF, in three functionals in SMD water, 3 runs (39 atoms): 822 to 1,044 s each on 8 vCPUs (AMD EPYC, Intel Xeon).", "relaxation of the likeliest forms by B3LYP-D4 in C-PCM water, in PySCF (13 atoms): 543 s on 8 vCPUs (AMD EPYC).", "vibrations by B3LYP-D4 in C-PCM water, in PySCF (13 atoms): 98 s on 16 vCPUs (AMD EPYC)."]}